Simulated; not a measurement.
{"formula": "Ca2FeNi3As4", "space_group": "P-4m2", "property": "plasma frequency and Fermi velocity", "method": {"name": "r²SCAN", "program": "The DFT code and BoltzTraP2 26.3.1", "known_error": "In our tests on 28 metals, its plasma frequencies missed the measured ones by 13% in the median and were mostly too high, most of all in the magnets Fe and FeSn, at 1.7 and 2.6 times the measured."}, "notes": ["BoltzTraP2 interpolated the bands from 3159 irreducible k-points. The sums over the Fermi surface are at 300 K, without spin–orbit coupling. The plasma frequency is Drude's, unscreened. All electrons are taken to have one mean free path λ, which isn't calculated. Correlations that make electrons heavier are left out.", "These are the figures of the magnetic order that is given, and can change much with that order.", "The remaining notes are on the crystal's structure and ground state.", "r²SCAN puts the magnetic metals Cr, Fe and Co too low in energy beside many of their compounds, so one that has been made can seem unstable, most of all where that element is among its competing phases.", "r²SCAN can give a metal moments that are too large, or that the real one lacks, and can choose the wrong order."], "values": {"plasma_frequency_eV": 2.66, "rms_fermi_velocity_1e5_m_per_s": 3.02, "resistivity_times_mean_free_path_1e-16_ohm_m2": 24.5, "lowest_plasma_frequency_eV": 1.4, "highest_plasma_frequency_eV": 3.11, "resistivity_times_mean_free_path_along_best_axis_1e-16_ohm_m2": 19.8, "resistivity_times_mean_free_path_along_worst_axis_1e-16_ohm_m2": 46.8}, "structure": {"cell": {"a": 4.113, "c": 9.74}, "sites": [["Ca", "2g", 0, 0.5, 0.2554], ["Fe", "1a", 0, 0, 0], ["Ni", "1b", 0.5, 0.5, 0], ["Ni", "2g", 0, 0.5, 0.6199], ["As", "1c", 0.5, 0.5, 0.5], ["As", "1d", 0, 0, 0.5], ["As", "2g", 0, 0.5, 0.8643]], "relaxed_in": "r²SCAN", "starting_structure": "a calculated one from the Alexandria database"}, "ground_state": {"method": "r²SCAN", "program": "dft", "energy_above_hull_meV_per_atom": 11, "magnetic_order": "antiferromagnetic"}, "notes_on_the_results": {"notes": ["The plasma frequency is 3.11 eV in the ab plane and 1.40 along c, with a root mean square of 2.66. On their own k-mesh, these sums have 0.49 states per eV and atom at the Fermi level.", "The resistivity times λ is 19.8 × 10⁻¹⁶ Ω m² in the ab plane and 46.8 along c, with a harmonic mean of 24.5."]}, "run_times": {"this_property": ["r²SCAN single point with band energies, 21 runs (20 atoms, 288 k-points, spin-polarised): from 49 s (bands at 30 k-points) to 9.6 min (bands at 395 k-points) on 16 vCPUs, summing to 85 min.", "BoltzTraP2, band interpolation and Boltzmann transport, 6 runs (20 atoms): from 3 s (12 bands, 30 irreducible k-points) to 1.9 min (16 bands, 3,159 irreducible k-points) on 4 vCPUs, summing to 2.6 min.", "Together these used 23 vCPU-hours."]}}